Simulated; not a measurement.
{"material": "Ni₃Al with Sn on 2 of 5 Al sites", "family": "alloyed compounds of solder joints and wire bonds", "design": {"compound": "Ni3Al", "pad_additive": "none", "pad_percent": 50, "solder_additive": "Sn", "solder_percent": 30}, "formula": "Ni15Al3Sn2", "started_from": "a structure of the plain compound from a list of calculated crystals, which a learned potential may have relaxed", "space_group_of_that_start": "Pm-3m", "method": "r²SCAN, at 0 K, with the cell and atoms relaxed and without spin–orbit coupling", "check_against_measurements": {"summary": "For plain compounds the change of volume passed its check against diffraction, where differences between two missed by 1.6 percentage points (root mean square, 106 crystals), or 2.1 for those of Fe and Co (19). So did an additive's effect on it in alloys without Fe or Co, missing by 0.8 in 10 series. The heat was compared with calorimetry on 52 crystals, and on 11 additions, whose effects it missed by 3.7 kJ for each mole of atoms, against a bar of 2.5, and the energy above rivals is unchecked.", "properties": {"change of volume": {"bar": "missed, with an error in an additive's effect of 1.01 percentage points in alloys with Fe or Co, the only ones that missed, against a bar of 1 and 1.7 for predicting no change", "least_change_taken_as_resolved": "2.2 percentage points"}, "heat of reaction": {"bar": "missed, with an error in a change of 11 kJ for each mole of atoms, against a bar of 8 and 27 for predicting no change", "least_change_taken_as_resolved": "11.1 kJ/mol of atoms"}}}, "warnings": "The compound is in the lowest of the ordered structures that were tried, which isn't always the one that is known, and it may form only when hot or under pressure. Most measured compounds of Cu, Ni, Fe and Co give out more heat than is calculated, so a positive heat needn't mean that one doesn't form. The rivals are the elements and a list of binary compounds, calculated in the same way, with no solid solutions or ternary compounds. Phonons aren't tested.", "volume_change_on_forming_from_the_solid_elements_percent": -10.82, "heat_of_formation_kJ_per_mole_of_atoms": -29.37, "energy_above_its_rivals_kJ_per_mole_of_atoms": 1.61, "rivals_lowest_mixture_by_shares_of_the_atoms": {"Ni": 0.15, "Ni3Al": 0.6, "Ni3Sn2": 0.25}, "largest_move_of_an_atom_on_relaxing_angstrom": 0.1, "largest_strain_of_the_cells_shape_percent": 0.3, "passes_the_test_of_stability": true, "test_of_stability": "On relaxing, no atom moves by over 0.6 Å and the cell's shape strains by at most 12%. The crystal also lies at most 5 kJ for each mole of atoms above its rivals, or, if the compound without additives already lies above its own rivals, at most 5 kJ more than that.", "volume_cubic_angstrom_per_atom": 11.621, "density_g_per_cm3": 8.565, "structure_before_relaxing": {"cell_angstrom": [[7.6239, -2.5413, 0.0], [7.6239, 2.5413, 0.0], [-1.6942, 0.0, 5.9899]], "symbols": ["Al", "Ni", "Ni", "Ni", "Al", "Ni", "Ni", "Ni", "Sn", "Ni", "Ni", "Ni", "Al", "Ni", "Ni", "Ni", "Sn", "Ni", "Ni", "Ni"], "fractional_positions": [[0.9, 0.9, 0.6], [0.8, 0.3, 0.7], [0.7, 0.2, 0.3], [0.4, 0.4, 0.6], [0.1, 0.1, 0.4], [0.0, 0.5, 0.5], [0.9, 0.4, 0.1], [0.6, 0.6, 0.4], [0.3, 0.3, 0.2], [0.2, 0.7, 0.3], [0.1, 0.6, 0.9], [0.8, 0.8, 0.2], [0.5, 0.5, 0.0], [0.4, 0.9, 0.1], [0.3, 0.8, 0.7], [0.0, 0.0, 0.0], [0.7, 0.7, 0.8], [0.6, 0.1, 0.9], [0.5, -0.0, 0.5], [0.2, 0.2, 0.8]]}, "structure_after_relaxing": {"cell_angstrom": [[7.6089, -2.5469, 0.0119], [7.6089, 2.5469, 0.0119], [-1.6815, -0.0, 5.9939]], "symbols": ["Al", "Ni", "Ni", "Ni", "Al", "Ni", "Ni", "Ni", "Sn", "Ni", "Ni", "Ni", "Al", "Ni", "Ni", "Ni", "Sn", "Ni", "Ni", "Ni"], "fractional_positions": [[0.90013, 0.90013, 0.59626], [0.80055, 0.29134, 0.69888], [0.70866, 0.19945, 0.30112], [0.40246, 0.40246, 0.60394], [0.09987, 0.09987, 0.40374], [0.0, 0.5, 0.5], [0.89552, 0.39371, 0.10626], [0.59754, 0.59754, 0.39606], [0.30075, 0.30075, 0.19555], [0.19945, 0.70866, 0.30112], [0.10448, 0.60629, 0.89374], [0.80322, 0.80322, 0.20853], [0.5, 0.5, 0.0], [0.39371, 0.89552, 0.10626], [0.29134, 0.80055, 0.69888], [0.0, 0.0, 0.0], [0.69925, 0.69925, 0.80445], [0.60629, 0.10448, 0.89374], [0.5, 0.0, 0.5], [0.19678, 0.19678, 0.79147]]}, "additives_sites": "One ordered arrangement, the lowest that the learned potential PET-MAD found on relaxing candidates. It also gave the starting volume.", "moments_from_a_parallel_start_bohr_magnetons": [-0.03, 0.33, 0.33, 0.34, -0.03, 0.24, 0.25, 0.34, -0.02, 0.33, 0.25, 0.16, -0.03, 0.25, 0.33, 0.43, -0.02, 0.25, 0.24, 0.16], "unused_percentage": "Where the design's additive is \"none\", nothing is added, and the percentage beside it has no effect.", "run_times": ["search of arrangements with the learned potential PET-MAD (20 atoms): 32 s on 16 vCPUs (AMD EPYC).", "r²SCAN relaxation of the cell (20 atoms): 728 s on 16 vCPUs (AMD EPYC).", "r²SCAN relaxation of the cell (20 atoms): 521 s on 60 vCPUs (Intel Xeon)."]}